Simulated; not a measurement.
{"formula": "Sr2CeNpS6", "space_group": "P2_1/c", "property": "relaxed structure and formation energy", "method": {"name": "r²SCAN+rVV10", "program": "dft", "known_error": "On compounds of Pa to Cm in our tests, with or without rVV10, it missed over 50 measured formation enthalpies by 0.07 to 0.08 eV per atom and 147 volumes by 2.2% on average."}, "notes": ["A learned potential took the relaxation's first steps, and DFT finished it. No distortion of lower symmetry was looked for, except any that an order of spins or orbitals brings, so the crystal may be unstable against one.", "The values with spin–orbit coupling rest on a further run, with no atom moved and the spins started along c. All the others leave it out. With Pa to Cm we haven't tested the coupling's effect on the formation energy against measurement, and it can differ much between functionals and between programs.", "The hull is built from a list of measured and predicted phases of these elements, in the same method. Most of those were relaxed by a learned potential and then loosely by DFT, which in a few left the potential's cell as it was.", "In our tests the cohesive energies of Th to Cm missed by up to 1 eV per atom.", "A label such as S1 counts that element's sites, in the structure's order.", "Our list of phases has no other structure of this formula, so none was compared.", "r²SCAN leaves the 4f electron of trivalent Ce at the Fermi level, which can make an insulator a metal. A partly filled 4f shell has several states in r²SCAN, and a calculation can end in one that is up to 0.1 eV per atom above the lowest.", "A partly filled 5f shell has several states in r²SCAN, and a calculation can end in one that is up to 0.1 eV per atom above the lowest, with another gap and another ranking of the magnetic orders.", "The moments on neptunium are the spins alone, without the orbital moment, which opposes the spin and is usually as large or larger. The real moments on neptunium, and their order, may be quite different, or they may vanish.", "Neptunium has no stable isotope, so this crystal is radioactive.", "With spin–orbit coupling a gap in r²SCAN+rVV10 is usually too narrow, so it needn't be nearer the real one than the gap without.", "r²SCAN+rVV10 can choose the wrong magnetic order, or give one to a crystal that really has none."], "caution": "Some of these results are doubtful; see the notes after them.", "values": {"formation_energy_eV_per_atom": -2.14, "energy_above_hull_meV_per_atom": 45, "cohesive_energy_eV_per_atom": 5.3, "band_gap_eV": 0.76, "gap_is_direct": true, "least_direct_gap_eV": 0.76, "density_g_per_cm3": 4.71, "volume_Å3_per_atom": 26.24, "magnetic_order": "ferromagnetic", "kind_of_order_is_decided_in_this_method": false, "net_moment_μB_per_formula_unit": 3.0, "formation_energy_with_spin_orbit_eV_per_atom": -2.14, "band_gap_with_spin_orbit_eV": 0.61, "dimensions_of_bonding": 3, "is_polar": false, "nearest_neighbours_Å": {"Np–S": 2.66, "Ce–S": 2.7, "Sr–S": 2.97}, "neighbours": {"Sr": "8 S at 2.97 to 3.60 Å [1 more S at 4.20 Å]", "Ce": "6 S (4 at 2.70 and 2 at 2.72 Å) [CeS₆ octahedron]", "Np": "6 S (2 at 2.66, 2 at 2.67 and 2 at 2.69 Å) [NpS₆ octahedron]", "S1": "1 Np at 2.67 Å, 1 Ce at 2.70 Å and 2 Sr at 2.97 and 3.00 Å", "S2": "1 Np at 2.66 Å, 1 Ce at 2.72 Å and 3 Sr (1 at 3.01, 1 at 3.22 and 1 at 3.60 Å)", "S3": "1 Np at 2.69 Å, 1 Ce at 2.70 Å and 3 Sr (1 at 3.01, 1 at 3.22 and 1 at 3.60 Å)"}, "lowest_mixture_of_other_formulas": [{"formula": "SrNp2S5", "space_group": "P2_1/c", "share_of_atoms": 0.4, "formation_energy_eV_per_atom": -2.039, "structure_is_by_analogy": true}, {"formula": "SrCe2S5", "space_group": "P2_1/c", "share_of_atoms": 0.4, "formation_energy_eV_per_atom": -2.179, "structure_is_by_analogy": true}, {"formula": "SrS", "space_group": "Fm-3m", "share_of_atoms": 0.2, "formation_energy_eV_per_atom": -2.489, "structure_is_from": "the Materials Project"}], "energy_above_that_mixture_meV_per_atom": 45}, "structure": {"cell": {"a": 6.927, "b": 7.467, "c": 12.282, "beta": 124.32}, "sites": [["Sr", "4e", 0.2777, 0.0813, 0.75], ["Ce", "2a", 0, 0, 0], ["Np", "2d", 0.5, 0, 0.5], ["S", "4e", 0.1322, 0.041, 0.2517], ["S", "4e", 0.2511, 0.6918, 0.0622], ["S", "4e", 0.377, 0.195, 0.0624]], "relaxed_in": "r²SCAN+rVV10", "before_relaxation": {"source": "a calculated one from the Alexandria database", "space_group": "P2_1/c", "cell": {"a": 6.996, "b": 7.486, "c": 12.356, "beta": 124.3}, "sites": [["Sr", "4e", 0.2769, 0.0781, 0.75], ["Ce", "2a", 0, 0, 0], ["Np", "2d", 0.5, 0, 0.5], ["S", "4e", 0.1386, 0.0403, 0.2546], ["S", "4e", 0.2577, 0.6921, 0.061], ["S", "4e", 0.3754, 0.2005, 0.0628]]}}, "notes_on_the_results": {"notes": ["The lowest orders that were compared lie within 1 meV per magnetic atom of each other, so in this method the crystal would order only below about 10 K, if at all, unless other pairs of spins couple more strongly.", "Through its 8 S, Sr shares faces with 1 Ce and 1 Np, edges with 4 Sr, 2 Ce and 2 Np, and corners with 6 Sr, 1 Ce and 1 Np. Through its 6 S, Ce shares faces with 2 Sr, edges with 4 Sr, and corners with 2 Sr and 6 Np. Through its 6 S, Np shares faces with 2 Sr, edges with 4 Sr, and corners with 2 Sr and 6 Ce.", "The formation energy is relative to fcc Sr (ferromagnetic in r²SCAN+rVV10, unlike the real metal; the moments lower that metal by about 8 meV per Sr atom), fcc Ce, α-Np and orthorhombic S₈.", "The magnetic order is undecided, since the lowest states are too close to rank with confidence.", "The gap depends on the order: in r²SCAN+rVV10 and on the same k-points, another state, with opposed spins and no net moment, has a gap that is 0.15 eV wider.", "The band gap is direct, at the zone-boundary point k = (0.5, 0, 0). Both edges of the gap belong to the majority spin. r²SCAN puts the filled 5f levels of neptunium too high and the empty ones too low, so the real gap may be much wider than r²SCAN's. Here k is in the reciprocal axes of the conventional cell.", "Spin–orbit coupling changes the gap by at most a third, and on average narrows the direct gaps by under a third of the least one, so the bands are taken not to be inverted by it.", "Its Ce comes out tetravalent, with no moment, which is doubtful in a compound without N, O, F or Cl: in our tests Ce was trivalent in all 30 such compounds that had a gap and a measured structure, though most of their formulas ask for that. So the real crystal, if it exists, may have moments on Ce, and then a narrower gap or none, whatever the method's usual error."]}, "run_times": {"relaxation_and_ground_state": ["The learned potential PET-OMat, first guess at the structure, which DFT may not use (20 atoms): 9 s on 4 vCPUs (AMD EPYC).", "r²SCAN+rVV10 single point, 17 runs: from 26 s (20 atoms, 36 k-points, light settings) to 3.9 min (20 atoms, 72 k-points, spin-polarised) on 16 vCPUs, summing to 42 min.", "r²SCAN+rVV10 relaxation (20 atoms, 36 k-points, spin-polarised, 6 steps): 8.5 min on 16 vCPUs (Intel Xeon).", "r²SCAN+rVV10 single point with band energies, 4 runs (20 atoms, spin-polarised): from 93 s (24 k-points, bands at 16 k-points) to 5.2 min (72 k-points, bands at 20 k-points) on 16 vCPUs, summing to 14 min.", "r²SCAN+rVV10+SOC single point with band energies, 2 runs (20 atoms, 24 k-points): 5.3 min (bands at 16 k-points) and 10 min (with a search for the band edges over many further k-points) on 16 vCPUs (AMD EPYC).", "Together these used 21 vCPU-hours."]}}